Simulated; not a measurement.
{"formula": "V3RuIr2", "space_group": "P4/mmm", "property": "magnetocrystalline anisotropy and orbital moments", "method": {"name": "r²SCAN with spin–orbit coupling, in the projected form, by second variation, summed by tetrahedra", "program": "dft", "known_error": "On 20 ferromagnetic metals in our tests, given their measured structures and orders, it had the measured easy direction for 16 and the anisotropy constant within a factor of two for 10, but another order can reverse its sign. r²SCAN has no unique form for spins that can tilt. On 60 random magnets with small cells, in the DFT code but with smearing, older PAW data and coarser k-meshes, the spin–orbit part in its multicollinear form, which we trust less, differed from the projected form's by a median of 21%, and had the other sign for 6. In the projected form, second variation came within 10% of self-consistent runs for 56 of the 58 of those that had both."}, "notes": ["In the calculated order, spins are parallel out to 2.79 Å, and opposed in all of the V2–V2 pairs at 3.39 Å and in none at 3.94 Å. An element's sites are numbered as they come in the structure. The real crystal's pattern can be another.", "With so heavy an element, second variation can be a third off a self-consistent result.", "The anisotropy is for 0 K, and includes the dipolar energy. We haven't tested the orbital moments against measurements.", "The remaining notes are on the crystal's structure and ground state.", "r²SCAN can give a metal moments that are too large, or that the real one lacks, and can choose the wrong order."], "structure": {"cell": {"a": 2.789, "c": 10.53}, "sites": [["V", "1a", 0, 0, 0], ["V", "2g", 0, 0, 0.3393], ["Ru", "1d", 0.5, 0.5, 0.5], ["Ir", "2h", 0.5, 0.5, 0.1722]], "relaxed_in": "r²SCAN", "starting_structure": "a calculated one from the Alexandria database"}, "values": {"anisotropy_constant_MJ_per_m3": 0.44, "anisotropy_energy_meV_per_magnetic_atom": 0.11, "easy_axis": "c", "direction_is_clear_of_the_k_point_error": true, "orbital_moments_μB": {"spins along c": {"V1": 0.01, "V2": 0.03, "Ir": -0.002}, "spins along a": {"V1": 0.005, "V2": 0.008, "Ir": 0.015}}}, "ground_state": {"method": "r²SCAN", "program": "dft", "energy_above_hull_meV_per_atom": 86, "magnetic_order": "antiferromagnetic"}, "notes_on_the_results": {"notes": ["Spin–orbit coupling is added to the collinear state by second variation. In r²SCAN the spin moments within atomic spheres are V1 0.25, V2 ±0.70 μB.", "The easy axis is c. Spins at right angles to it, along a, cost 0.112 meV per magnetic atom more, so K = 0.44 MJ/m³, to within about 0.13 from the k-points and how they are summed.", "In meV per magnetic atom, the energy along a less that along c is made of +0.124 from spin–orbit coupling in second variation with smearing, −0.001 from removing the smearing and −0.011 from the dipolar fields between the atoms (without a sample's shape). Half the change in each element's spin–orbit energy is V −0.029, Ru +0.022, Ir +0.133. That splits what two elements cause together equally between them, and would add up to the first part if second order were exact.", "Orbital moments are means over a site's atoms, projected on orthogonalised (Löwdin) atomic orbitals, in second variation, and positive where parallel to the atom's spin.", "The dipolar part is summed over the spin density of the run without spin–orbit coupling. It leaves out each atom's field on itself, taking an atom to be all the points that lie nearest to it. With touching spheres as the atoms, it would be −0.012 meV per magnetic atom, in place of −0.011.", "In its projected form, r²SCAN sees the spin density only along the direction that is being tested, so a tilt of the spins away from that direction has no exchange field.", "The moments in this calculation differ from the ground state's by up to 0.25 μB, so it may be in another electronic state, with another anisotropy.", "The finest k-mesh has 18,252 points. The directions' energies are summed on it by tetrahedra, which have no smearing but converge more slowly with the k-mesh. The density, the spin and orbital moments and the elements' shares have a Gaussian smearing of 0.1 eV. The PAW data and the cutoff, of 627 eV, are the defaults of the DFT code."]}, "run_times": {"this_property": ["r²SCAN single point (6 atoms, 676 k-points, spin-polarised): 73 s on 4 vCPUs (Intel Xeon).", "NumPy and SciPy, dipolar sum over the spin density: 4 s on 4 vCPUs (Intel Xeon).", "r²SCAN single point with force-theorem magnetic anisotropy, continued from the converged state, 2 runs (6 atoms, 676 k-points, spin-polarised): 4.5 min (5,408-point k-mesh for the non-self-consistent bands) and 20 min (18,252-point k-mesh for the non-self-consistent bands) on 4 vCPUs (Intel Xeon).", "Together these used 1.7 vCPU-hours."]}}